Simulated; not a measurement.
{"material": "monolayer PdSe₂ on Pd(100)", "family": "contacts to monolayer semiconductors", "design": {"channel": "PdSe2", "contact": "Pd", "face": "(100)"}, "system": "monolayer PdSe₂ on Pd(100)", "channel": "PdSe₂", "contact": "Pd", "contact_structure": "fcc", "contact_face": "(100)", "method": "One unstrained sheet on a slab of the contact, relaxed in r²SCAN+rVV10 by our DFT code, with 0.1 eV of Gaussian smearing, from a structure that the learned potential PET-MAD had chosen and relaxed. The free sheet's HSE06 band edges, with spin–orbit shifts from r²SCAN in VASP, are placed by the electrostatic potential at the sheet's innermost atoms. The values are the cells' weighted mean.", "check_against_measurements": {"summary": "Against published spectra of 18 monolayers on clean conductors (such as those of Bruix et al.), hole barriers were 0.20 eV off (root mean square, and 0.64 at worst), and the change from one channel to another 0.13 eV off, while three monolayer transistors' electron barriers (Xing et al. and Liu et al.) were 0.16 to 0.63 eV under the calculated ones. The change from one contact to another is much less sure: in those spectra it was 0.23 eV off, no better than predicting no change (0.20), and in devices, mostly of thicker flakes that were calculated as one sheet, it was 0.34 eV off against 0.42, a gain that rests on one laboratory's series, with only 5 of 14 large calculated changes measured at half their size or more. One more measured contact gave no result, as its relaxation didn't settle. A later comparison, with one spectrum each of MoSSe, WSSe, PtTe₂, phosphorene, arsenene and PbI₂ (such as that of Sakano et al.), was worse: their hole barriers were 0.38 eV off (0.73 for phosphorene), and a change of channel 0.41 eV, against 0.73 for predicting none. Beyond those, only the dichalcogenides of Mo and W, PtSe₂, InSe and GaSe were compared. The other properties, the metallic compounds and most of the other contacts weren't.", "properties": {"electron barrier": {"bar": "missed, with an error of 0.23 eV in a change of contact in spectra, against 0.20 for predicting no change, though it met the bar in devices and, over all the spectra, for a change of channel", "least_change_taken_as_resolved": "0.45 eV"}, "hole barrier": {"bar": "missed, with an error of 0.23 eV in a change of contact in spectra, against 0.20 for predicting no change, though it met the bar in devices and, over all the spectra, for a change of channel", "least_change_taken_as_resolved": "0.45 eV"}}, "failed": {"a barrier's change between two contacts, against spectra": "an error in a change of 0.23 eV, against a bar of 0.40 and 0.20 for predicting no change, though it beat that against devices"}}, "limits": "This is an ideal, clean and static contact to an undoped sheet, unlike a metal that is evaporated straight onto one. The free sheet's edges are moved rigidly, which leaves out the contact's screening of the gap and the mixing of their states. Barriers read from transistors can be far lower. Only pure Fe, Co and Ni have spin, and no charge density wave is looked for, though a contact's free top layer can relax into one. The sheet can shift one thin slab's work function by up to about 0.3 eV.", "caution": "Some of these results are doubtful; see the notes after them.", "definitions": "The electron barrier is the sheet's conduction edge less the Fermi level, and the hole barrier the Fermi level less its valence edge. The spacing is between the two facing planes of atoms. The work of separation parts the two without letting either relax.", "free_sheet": {"structure": "pentagonal", "lattice_A": [5.642, 5.847], "ionisation_energy_eV": 5.971, "electron_affinity_eV": 3.726}, "values": {"electron_barrier_eV": 0.964, "hole_barrier_eV": 1.281, "work_function_of_slab_underside_eV": 5.193, "vacuum_level_change_on_adding_sheet_eV": -0.23, "rigid_work_of_separation_J_per_m2": 1.904, "spacing_between_outer_planes_A": 2.019}, "cells": [{"contact_thickness": "5 planes", "contact_strains": [0.0022, -0.033], "area_A2": 65.97, "weight": 0.5, "values": {"electron_barrier_eV": 0.962, "hole_barrier_eV": 1.283, "work_function_of_slab_underside_eV": 5.19, "vacuum_level_change_on_adding_sheet_eV": -0.227, "rigid_work_of_separation_J_per_m2": 1.914, "spacing_between_outer_planes_A": 2.018}, "largest_force_eV_per_A": 0.014, "structure_from_learned_potential": {"cell_A": [[5.642, 5.847, 0.0], [-5.642, 5.847, 0.0], [0.0, 0.0, 25.738]], "symbols": ["Se", "Se", "Pd", "Pd", "Se", "Se", "Se", "Se", "Pd", "Pd", "Se", "Se", "Pd", "Pd", "Pd", "Pd", "Pd", "Pd", "Pd", "Pd", "Pd", "Pd", "Pd", "Pd", "Pd", "Pd", "Pd", "Pd", "Pd", "Pd", "Pd", "Pd", "Pd", "Pd", "Pd", "Pd", "Pd", "Pd", "Pd", "Pd", "Pd", "Pd", "Pd", "Pd", "Pd", "Pd", "Pd", "Pd", "Pd", "Pd", "Pd", "Pd", "Pd", "Pd", "Pd", "Pd", "Pd"], "positions_A": [[0.215, 7.85, 18.735], [1.767, 10.82, 18.602], [2.298, 8.624, 17.723], [5.277, 11.565, 17.73], [2.991, 12.301, 17.07], [4.571, 9.295, 17.042], [0.128, 13.753, 18.661], [1.755, 16.677, 18.738], [2.317, 14.507, 17.824], [5.245, 17.379, 17.779], [2.997, 18.072, 17.064], [4.589, 15.124, 17.105], [-0.048, 7.909, 15.178], [1.775, 5.925, 15.045], [3.613, 3.946, 14.968], [-1.732, 5.747, 14.996], [0.179, 3.813, 15.035], [1.923, 1.803, 15.096], [-3.767, 3.92, 15.024], [-1.869, 1.98, 15.07], [-0.03, -0.025, 14.999], [0.0, 9.744, 13.009], [1.88, 7.795, 13.009], [3.761, 5.847, 13.009], [-1.88, 7.795, 13.009], [0.0, 5.847, 13.009], [1.88, 3.898, 13.009], [-3.761, 5.847, 13.009], [-1.88, 3.898, 13.009], [0.0, 1.949, 13.009], [0.0, 0.0, 10.999], [-3.761, 3.898, 10.999], [-1.88, 1.949, 10.999], [3.761, 3.898, 10.999], [0.0, 7.795, 10.999], [1.88, 5.847, 10.999], [1.88, 1.949, 10.999], [-1.88, 5.847, 10.999], [0.0, 3.898, 10.999], [0.0, 1.949, 8.988], [-3.761, 5.847, 8.988], [-1.88, 3.898, 8.988], [3.761, 5.847, 8.988], [0.0, 9.744, 8.988], [1.88, 7.795, 8.988], [1.88, 3.898, 8.988], [-1.88, 7.795, 8.988], [0.0, 5.847, 8.988], [0.0, 3.898, 7.0], [1.88, 1.949, 7.0], [-1.88, 5.847, 7.0], [-1.88, 1.949, 7.0], [0.0, 0.0, 7.0], [-3.761, 3.898, 7.0], [1.88, 5.847, 7.0], [3.761, 3.898, 7.0], [0.0, 7.795, 7.0]]}, "structure_after_dft": {"cell_A": [[5.642, 5.847, 0.0], [-5.642, 5.847, 0.0], [0.0, 0.0, 25.738]], "symbols": ["Se", "Se", "Pd", "Pd", "Se", "Se", "Se", "Se", "Pd", "Pd", "Se", "Se", "Pd", "Pd", "Pd", "Pd", "Pd", "Pd", "Pd", "Pd", "Pd", "Pd", "Pd", "Pd", "Pd", "Pd", "Pd", "Pd", "Pd", "Pd", "Pd", "Pd", "Pd", "Pd", "Pd", "Pd", "Pd", "Pd", "Pd", "Pd", "Pd", "Pd", "Pd", "Pd", "Pd", "Pd", "Pd", "Pd", "Pd", "Pd", "Pd", "Pd", "Pd", "Pd", "Pd", "Pd", "Pd"], "positions_A": [[0.264, 7.854, 18.754], [1.775, 10.827, 18.608], [2.313, 8.656, 17.696], [5.31, 11.59, 17.719], [3.026, 12.322, 17.077], [4.583, 9.35, 17.019], [0.16, 13.762, 18.617], [1.771, 16.671, 18.723], [2.345, 14.517, 17.791], [5.272, 17.408, 17.743], [3.022, 18.11, 17.025], [4.625, 15.147, 17.064], [-0.035, 7.898, 15.165], [1.793, 5.904, 15.035], [3.665, 3.937, 14.94], [-1.786, 5.774, 14.972], [0.143, 3.84, 15.0], [1.894, 1.849, 15.074], [-3.778, 3.916, 15.023], [-1.866, 1.96, 15.052], [-0.016, -0.021, 14.996], [0.0, 9.744, 12.989], [1.88, 7.795, 12.989], [3.761, 5.847, 12.989], [-1.88, 7.795, 12.989], [0.0, 5.847, 12.989], [1.88, 3.898, 12.989], [-3.761, 5.847, 12.989], [-1.88, 3.898, 12.989], [0.0, 1.949, 12.989], [0.0, 0.0, 10.994], [-3.761, 3.898, 10.994], [-1.88, 1.949, 10.994], [3.761, 3.898, 10.994], [0.0, 7.795, 10.994], [1.88, 5.847, 10.994], [1.88, 1.949, 10.994], [-1.88, 5.847, 10.994], [0.0, 3.898, 10.994], [0.0, 1.949, 9.009], [-3.761, 5.847, 9.009], [-1.88, 3.898, 9.009], [3.761, 5.847, 9.009], [0.0, 9.744, 9.009], [1.88, 7.795, 9.009], [1.88, 3.898, 9.009], [-1.88, 7.795, 9.009], [0.0, 5.847, 9.009], [0.0, 3.898, 7.04], [1.88, 1.949, 7.04], [-1.88, 5.847, 7.04], [-1.88, 1.949, 7.04], [0.0, 0.0, 7.04], [-3.761, 3.898, 7.04], [1.88, 5.847, 7.04], [3.761, 3.898, 7.04], [0.0, 7.795, 7.04]]}}, {"contact_thickness": "6 planes", "contact_strains": [0.0022, -0.033], "area_A2": 65.97, "weight": 0.5, "values": {"electron_barrier_eV": 0.967, "hole_barrier_eV": 1.278, "work_function_of_slab_underside_eV": 5.197, "vacuum_level_change_on_adding_sheet_eV": -0.232, "rigid_work_of_separation_J_per_m2": 1.893, "spacing_between_outer_planes_A": 2.021}, "largest_force_eV_per_A": 0.014, "structure_from_learned_potential": {"cell_A": [[5.642, 5.847, 0.0], [-5.642, 5.847, 0.0], [0.0, 0.0, 27.745]], "symbols": ["Se", "Se", "Pd", "Pd", "Se", "Se", "Se", "Se", "Pd", "Pd", "Se", "Se", "Pd", "Pd", "Pd", "Pd", "Pd", "Pd", "Pd", "Pd", "Pd", "Pd", "Pd", "Pd", "Pd", "Pd", "Pd", "Pd", "Pd", "Pd", "Pd", "Pd", "Pd", "Pd", "Pd", "Pd", "Pd", "Pd", "Pd", "Pd", "Pd", "Pd", "Pd", "Pd", "Pd", "Pd", "Pd", "Pd", "Pd", "Pd", "Pd", "Pd", "Pd", "Pd", "Pd", "Pd", "Pd", "Pd", "Pd", "Pd", "Pd", "Pd", "Pd", "Pd", "Pd", "Pd"], "positions_A": [[0.214, 7.848, 20.744], [1.766, 10.819, 20.608], [2.297, 8.622, 19.73], [5.276, 11.564, 19.739], [2.99, 12.3, 19.077], [4.57, 9.294, 19.049], [0.127, 13.751, 20.668], [1.755, 16.676, 20.745], [2.316, 14.506, 19.832], [5.244, 17.378, 19.784], [2.995, 18.07, 19.07], [4.588, 15.122, 19.113], [-0.047, 7.908, 17.184], [1.776, 5.924, 17.051], [3.614, 3.946, 16.975], [-1.732, 5.747, 17.002], [0.178, 3.813, 17.042], [1.923, 1.804, 17.102], [-3.767, 3.92, 17.03], [-1.87, 1.98, 17.077], [-0.029, -0.024, 17.005], [0.0, 9.744, 15.016], [1.88, 7.795, 15.016], [3.761, 5.847, 15.016], [-1.88, 7.795, 15.016], [0.0, 5.847, 15.016], [1.88, 3.898, 15.016], [-3.761, 5.847, 15.016], [-1.88, 3.898, 15.016], [0.0, 1.949, 15.016], [0.0, 0.0, 13.005], [-3.761, 3.898, 13.005], [-1.88, 1.949, 13.005], [3.761, 3.898, 13.005], [0.0, 7.795, 13.005], [1.88, 5.847, 13.005], [1.88, 1.949, 13.005], [-1.88, 5.847, 13.005], [0.0, 3.898, 13.005], [0.0, 1.949, 10.997], [-3.761, 5.847, 10.997], [-1.88, 3.898, 10.997], [3.761, 5.847, 10.997], [0.0, 9.744, 10.997], [1.88, 7.795, 10.997], [1.88, 3.898, 10.997], [-1.88, 7.795, 10.997], [0.0, 5.847, 10.997], [0.0, 3.898, 8.988], [1.88, 1.949, 8.988], [-1.88, 5.847, 8.988], [-1.88, 1.949, 8.988], [0.0, 0.0, 8.988], [-3.761, 3.898, 8.988], [1.88, 5.847, 8.988], [3.761, 3.898, 8.988], [0.0, 7.795, 8.988], [0.0, 5.847, 7.0], [1.88, 3.898, 7.0], [-1.88, 7.795, 7.0], [-1.88, 3.898, 7.0], [0.0, 1.949, 7.0], [-3.761, 5.847, 7.0], [1.88, 7.795, 7.0], [3.761, 5.847, 7.0], [0.0, 9.744, 7.0]]}, "structure_after_dft": {"cell_A": [[5.642, 5.847, 0.0], [-5.642, 5.847, 0.0], [0.0, 0.0, 27.745]], "symbols": ["Se", "Se", "Pd", "Pd", "Se", "Se", "Se", "Se", "Pd", "Pd", "Se", "Se", "Pd", "Pd", "Pd", "Pd", "Pd", "Pd", "Pd", "Pd", "Pd", "Pd", "Pd", "Pd", "Pd", "Pd", "Pd", "Pd", "Pd", "Pd", "Pd", "Pd", "Pd", "Pd", "Pd", "Pd", "Pd", "Pd", "Pd", "Pd", "Pd", "Pd", "Pd", "Pd", "Pd", "Pd", "Pd", "Pd", "Pd", "Pd", "Pd", "Pd", "Pd", "Pd", "Pd", "Pd", "Pd", "Pd", "Pd", "Pd", "Pd", "Pd", "Pd", "Pd", "Pd", "Pd"], "positions_A": [[0.268, 7.857, 20.751], [1.777, 10.828, 20.606], [2.316, 8.658, 19.692], [5.316, 11.594, 19.711], [3.029, 12.323, 19.076], [4.588, 9.352, 19.023], [0.166, 13.762, 20.618], [1.773, 16.672, 20.723], [2.349, 14.519, 19.787], [5.275, 17.407, 19.742], [3.024, 18.11, 19.029], [4.628, 15.148, 19.065], [-0.029, 7.9, 17.168], [1.793, 5.901, 17.036], [3.664, 3.938, 16.939], [-1.779, 5.777, 16.971], [0.142, 3.836, 16.996], [1.895, 1.847, 17.07], [-3.78, 3.922, 17.019], [-1.875, 1.962, 17.052], [-0.017, -0.017, 16.997], [0.0, 9.744, 14.989], [1.88, 7.795, 14.989], [3.761, 5.847, 14.989], [-1.88, 7.795, 14.989], [0.0, 5.847, 14.989], [1.88, 3.898, 14.989], [-3.761, 5.847, 14.989], [-1.88, 3.898, 14.989], [0.0, 1.949, 14.989], [0.0, 0.0, 12.994], [-3.761, 3.898, 12.994], [-1.88, 1.949, 12.994], [3.761, 3.898, 12.994], [0.0, 7.795, 12.994], [1.88, 5.847, 12.994], [1.88, 1.949, 12.994], [-1.88, 5.847, 12.994], [0.0, 3.898, 12.994], [0.0, 1.949, 11.005], [-3.761, 5.847, 11.005], [-1.88, 3.898, 11.005], [3.761, 5.847, 11.005], [0.0, 9.744, 11.005], [1.88, 7.795, 11.005], [1.88, 3.898, 11.005], [-1.88, 7.795, 11.005], [0.0, 5.847, 11.005], [0.0, 3.898, 9.022], [1.88, 1.949, 9.022], [-1.88, 5.847, 9.022], [-1.88, 1.949, 9.022], [0.0, 0.0, 9.022], [-3.761, 3.898, 9.022], [1.88, 5.847, 9.022], [3.761, 3.898, 9.022], [0.0, 7.795, 9.022], [0.0, 5.847, 7.051], [1.88, 3.898, 7.051], [-1.88, 7.795, 7.051], [-1.88, 3.898, 7.051], [0.0, 1.949, 7.051], [-3.761, 5.847, 7.051], [1.88, 7.795, 7.051], [3.761, 5.847, 7.051], [0.0, 9.744, 7.051]]}}], "notes_on_the_results": {"notes": ["the sheet is chemically bound, by over 1 J/m², so mixed states may lie in its gap, and the barriers only say where the free sheet's edges would lie"]}, "run_times": ["starting structure from the learned potential PET-MAD, 2 runs (57 to 66 atoms): 64 to 77 s each on 16 vCPUs (AMD EPYC).", "r²SCAN+rVV10 relaxation in our DFT code, 2 runs (57 to 66 atoms): 374 to 453 s each on 16 vCPUs (Intel Xeon).", "r²SCAN+rVV10 single point in our DFT code, 2 runs (57 to 66 atoms): 227 to 258 s each on 16 vCPUs (AMD EPYC).", "r²SCAN+rVV10 single points on the whole and its two parts in our DFT code, 2 runs (57 to 66 atoms): 95 to 160 s each on 16 vCPUs (AMD EPYC, Intel Xeon)."]}